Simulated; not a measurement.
{"defect": "In in place of Hf", "place": "0.0 Å into the amorphous In₃GaZn₂O₈ from interface 1, amorphous In₃GaZn₂O₈ under amorphous HfO₂", "stack": "amorphous HfO₂ on amorphous In₃GaZn₂O₈", "series": ["In on the Hf site of amorphous HfO₂ in a stack of amorphous HfO₂ on amorphous In₃GaZn₂O₈, by its depth at interface 1, amorphous In₃GaZn₂O₈ under amorphous HfO₂"], "model": "The clean cell has 260 atoms and is 11.0 × 11.0 Å in the plane. It repeats 14 Å of amorphous In₃GaZn₂O₈ and 12 Å of amorphous HfO₂, with no vacuum. The periodic stack has 14 Å of amorphous In₃GaZn₂O₈ and 12 Å of amorphous HfO₂, with two abrupt interfaces and no hydrogen. Both glasses were melted and quenched together, with walls to keep their cations from mixing, on the learned potential NEP89, and then annealed on the learned potential PET-MAD, while a restraint kept the layers from polarising along the normal. This one was chosen from 8 that r²SCAN relaxed, by their energies, gaps, built-in fields and odd coordinations. It was quenched as InGaZnO₄, and In then replaced half of the Ga, evenly in depth and on the sites with more neighbours. r²SCAN aged it by keeping whichever of 812 local disturbances lowered it, and relaxed its atoms and its period at a fixed area. The glass rearranged on that replacement, with atoms moving by up to 2.3 Å, so a site may have other neighbours than in the InGaZnO₄ stack. The disorder of so small a cell leaves a built-in field of about 0.4 V/nm in the amorphous In₃GaZn₂O₈, in r²SCAN. It is one model of many possible local structures.", "method": "Plane-wave PAW DFT in our DFT code, with waves that fade out about a cutoff of 510 eV and end at 561, the one k-point (¼, ¼, ¼) and 0.01 eV of Gaussian smearing. The meta-GGA r²SCAN and the screened hybrid HSE06 each relaxed all the atoms, at a fixed lattice. The learned potential PET-MAD, which knows no charge, relaxed 44 starts near this site and proposed 11 forms. Rough neutral single points, and then the relaxed states' orbitals, suggested which charges could be stable with the Fermi level between about -0.4 and 3.9 eV on HSE06's scale below. No charge past ±4 was tried, nor past ±2 in a cell that differs from the clean one only by an O atom or an added H. r²SCAN relaxed the likeliest forms, and some that were built by rule, with the charge +1, 0 or −1. In each charge that it held, it also relaxed any new form among the lowest two that another learned potential found from those forms and 32 or more distortions. That search had two rounds, whose starts and forms are counted together, repeats included. The second had more and other distortions, and handed up to twice as many forms to r²SCAN. HSE06 relaxed the lowest of them and further starts, with the charge +1, 0 or −1. Each charge's lowest state was then solved again, in every functional, with a free spin and a search for lower electronic states. A charge counts only if it stays at the defect. Its periodic images are removed by this study's own solution of Komsa and Pasquarello's model, with a Gaussian charge and a fitted dipole between layers of calculated permittivity, lined up at the far atoms. As a check, HSE06 relaxed each state again in a cell of twice the area, without that search. A layer's band edges are calculated apart, in the same functional on a k-mesh, and lined up by the potential at its inner atoms. They are the bulk material's, and lack a thin layer's confinement, though a monolayer's are those of the lone sheet. A crystal's have r²SCAN's shift from spin–orbit coupling, which nothing else has, and a glass's lie in the tails of its bands. No energy has vibrations or temperature.", "known_errors": "Against 10 measured levels of dangling bonds at Si and SiC under SiO₂, HSE06 was 0.58 eV off on average (28% of the gap). That failed our check, as it did no better between like cases than predicting no change. On Si its +1/0 levels were on average 0.31 eV too low (28%), and its 0/−1 levels 0.13 eV too high (12%). On SiC those of a C adatom over a second-layer C, which may not be the measured centre, were 2.01 eV too high (62%). Against 46 measured levels of main-group defects in bulk crystals, placed in the middle of such stacks' channels, HSE06 gave a value for 43, and was 0.13 eV off on average (7% of the gap). That missed our marks, but beat predicting no change between like cases. Against 24 measured levels of transition metals placed likewise, HSE06 was 0.18 eV off on average (13% of the gap). That passed our check. Against 9 measured levels in insulators, which are less surely assigned, HSE06 gave a value for 7, and was 0.54 eV off on average (8% of the insulator's calculated gap), mostly too low. That missed our marks, but beat predicting no change between like cases. Against 36 measured valence offsets at insulators, HSE06 was 0.73 eV off on average (36% of their size), mostly too low. That missed our marks, but beat predicting no change between like cases. HSE06's isotropic hyperfine couplings were a median of 22% from 9 measured ones. That missed our marks, but beat predicting no change between like cases. A 4×4 k-mesh moved r²SCAN's formation energies of seven defects by up to 0.03 eV (about 1%) in a stack on Si that is 12 Å wide, and a Si vacancy's by 0.18 eV (about 5%) in one of 11 Å. The search for forms had one round unless the method says two, and it can miss a lower one, above all in a glass. After one round, a harder search put some charge over 0.1 eV lower in r²SCAN in 18 of 70 random defects, by 0.55 eV on average (19% of those formation energies) and up to 1.3. After two, a third round did so in 8 of 50 others, by 0.47 eV on average (23% of those formation energies) and up to 1.0. A state with fewer than two unpaired electrons had our DFT code's light search for lower electronic states, and its standard one lowered none of 180 such states. In 139 defects, VASP's r²SCAN levels on the same structures differed by 0.02 eV on average (0.8% of the first layer's HSE06 gap).", "notes": ["In HSE06's charge +1 the stack's own anions have bonded to each other (O88–O193), which takes two holes. A level that makes such a bond may be the stack's own, and the search reaches it beside only some defects.", "A level within about 1 eV of an edge of amorphous In₃GaZn₂O₈ may be that of a carrier which the glass traps by itself, beside the defect."], "conventions": "Edges, levels and orbitals count from each functional's own valence edge of amorphous In₃GaZn₂O₈, where that layer comes nearest to the defect. A formation energy has the Fermi level there, and exchanges atoms with tetragonal In and hcp Hf. A solid element has its r²SCAN structure, a dense k-mesh, and no spin unless it's Cr, Mn, Fe, Co or Ni. A hybrid's energy for a metal is a doubtful zero, as the program often warned there of an unstable state, and its search lowered Co and Ni by 0.1 to 0.3 eV an atom. Atoms keep their numbers in the clean stack. The near atoms' places count from the defect's centre, with z across the layers. Each is at its periodic image nearest that, so a bond may cross the cell's edge. An IAO charge is an atom's charge in our DFT code's intrinsic atomic orbitals. A distortion includes any shift of whole layers against each other, which so small a cell can exaggerate.", "the_site_in_the_clean_stack_in_HSE06": {"atoms": [{"atom": "Hf144", "bonds_angstrom": ["O 1.996", "O 2.029", "O 2.116", "O 2.122", "O 2.146", "O 2.235"], "iao_charge": 1.52}]}, "band_edges_eV": {"HSE06": {"amorphous In₃GaZn₂O₈": {"valence": 0.0, "conduction": 2.26}, "amorphous HfO₂": {"valence": -0.41, "conduction": 5.14}}, "HISS": {"amorphous In₃GaZn₂O₈": {"valence": 0.0, "conduction": 3.19}, "amorphous HfO₂": {"valence": -0.46, "conduction": 5.89}}, "TASK": {"amorphous In₃GaZn₂O₈": {"valence": 0.0, "conduction": 2.07}, "amorphous HfO₂": {"valence": -0.59, "conduction": 4.73}}, "r²SCAN": {"amorphous In₃GaZn₂O₈": {"valence": 0.0, "conduction": 1.18}, "amorphous HfO₂": {"valence": -0.51, "conduction": 3.93}}}, "lowest held charges as the Fermi level rises through the gap of amorphous In₃GaZn₂O₈": {"HSE06": ["+1", "−1"], "HISS": ["+1", "−1"], "TASK": ["+1", "−1"], "r²SCAN": ["+1", "−1"]}, "charge_transition_levels": [{"charges": "+1/0", "eV": {"HSE06": 1.6, "HISS": 2.12, "TASK": 0.42, "r²SCAN": 0.46}, "against amorphous In₃GaZn₂O₈": {"in the gap": ["HSE06", "HISS", "TASK", "r²SCAN"]}, "in_HSE06": {"both_charges_can_be_the_lowest": false, "mass_weighted_distortion_angstrom_root_u": 5.4, "note": "The two charges differ in their bonds, so the distortion and any relaxation energy include that rebonding, which may have a barrier.", "from the edges of amorphous In₃GaZn₂O₈, eV": {"over_valence": 1.6, "under_conduction": 0.67}, "from the edges of amorphous HfO₂, eV": {"over_valence": 2.01, "under_conduction": 3.54}, "eV in a cell of twice the area": 1.5}}, {"charges": "+1/−1", "eV": {"HSE06": 1.17, "HISS": 1.63, "TASK": 0.11, "r²SCAN": 0.23}, "against amorphous In₃GaZn₂O₈": {"in the gap": ["HSE06", "HISS", "TASK", "r²SCAN"]}, "in_HSE06": {"both_charges_can_be_the_lowest": true, "mass_weighted_distortion_angstrom_root_u": 10.5, "note": "The two charges differ in their bonds, so the distortion and any relaxation energy include that rebonding, which may have a barrier.", "from the edges of amorphous In₃GaZn₂O₈, eV": {"over_valence": 1.17, "under_conduction": 1.09}, "from the edges of amorphous HfO₂, eV": {"over_valence": 1.59, "under_conduction": 3.97}, "eV in a cell of twice the area": 1.1}}, {"charges": "0/−1", "eV": {"HSE06": 0.75, "HISS": 1.13, "TASK": -0.2, "r²SCAN": 0.0}, "against amorphous In₃GaZn₂O₈": {"in the gap": ["HSE06", "HISS", "r²SCAN"], "under the valence edge": ["TASK"]}, "in_HSE06": {"both_charges_can_be_the_lowest": false, "mass_weighted_distortion_angstrom_root_u": 5.6, "note": "The two charges differ in their bonds, so the distortion and any relaxation energy include that rebonding, which may have a barrier.", "from the edges of amorphous In₃GaZn₂O₈, eV": {"over_valence": 0.75, "under_conduction": 1.52}, "from the edges of amorphous HfO₂, eV": {"over_valence": 1.16, "under_conduction": 4.39}, "at the fixed atoms of charge 0": {"vertical_level_eV": 2.49, "relaxation_energy_eV": 1.74}, "eV in a cell of twice the area": 0.69}}], "U = E(q+1) + E(q−1) − 2E(q), in eV, by q": {"0": {"HSE06": -0.85, "HISS": -0.98, "TASK": -0.62, "r²SCAN": -0.47}}, "charge_states": [{"charge": "+1", "formation_energy_eV": {"HSE06": 5.99, "HISS": 5.82, "r²SCAN": 6.81}, "in_HSE06": {"net_spin_moment_mu_B": 0, "atoms": [{"atom": "In261", "bonds_angstrom": {"O237": 2.07, "O113": 2.103, "O91": 2.139, "O128": 2.147, "O212": 2.179}, "iao_charge": 1.16}, {"atom": "O117", "bonds_angstrom": {"Zn57": 1.97, "Hf174": 2.0, "Hf164": 2.005}, "bond_angles_degrees": [103.9, 125.4, 128.2], "iao_charge": -0.89, "iao_charge_in_the_clean_stack": -0.9}, {"atom": "Hf178", "bonds_angstrom": {"O242": 1.924, "O137": 2.045, "O113": 2.092, "O88": 2.147, "O97": 2.183, "O193": 2.309, "O252": 2.327}, "iao_charge": 1.49, "iao_charge_in_the_clean_stack": 1.48}], "new_bonds_angstrom": {"Zn57–O113": 2.17, "O88–O193": 1.45, "O91–In261": 2.14, "O113–In261": 2.1, "O128–In261": 2.15, "O212–In261": 2.18, "O237–In261": 2.07}, "broken_bonds_angstrom": {"O117–Hf178": 3.24}, "largest_move_of_a_host_atom_angstrom": {"within 5 Å": 0.98, "beyond": 0.28}, "included_correction_for_periodic_images_eV": -0.02, "near_atoms_angstrom": {"In261": [0.03, 0.01, -0.05], "O113": [-1.89, -0.71, 0.39], "O237": [-0.39, 2.02, -0.32], "O128": [1.28, 0.47, 1.64], "O91": [1.29, -1.69, -0.35], "O212": [-0.13, -0.37, -2.18], "O195": [2.5, 1.01, -1.07], "In2": [2.04, -0.81, -2.18], "O193": [-1.48, 0.36, 2.83], "Hf178": [-1.66, -1.84, 2.15], "Zn57": [-2.92, 1.0, 1.24], "In15": [1.22, 2.73, -1.46], "Zn51": [-2.93, -1.31, -1.28], "O242": [-0.6, -3.17, 1.24], "Hf143": [3.03, 1.41, 1.07], "O97": [0.17, -1.48, 3.29], "Hf179": [0.71, 0.97, 3.53], "O88": [-2.18, -0.51, 3.75], "O117": [-4.31, 0.02, 2.23], "O137": [-3.55, -2.6, 2.23], "O252": [-1.75, -3.34, 3.92], "Hf174": [-5.27, -1.61, 1.57], "Hf164": [-4.11, 0.67, 4.11]}}, "change of HSE06's formation energy in a cell of twice the area, eV": 0.1, "higher_forms_without_the_electronic_search": {"r²SCAN": [{"eV_higher": 1.01, "net_spin_moment_mu_B": 0, "new_bonds_angstrom": {"O91–In261": 2.14, "O113–O193": 1.51, "O128–In261": 2.15, "O193–In261": 2.17, "O195–In261": 2.36, "O212–In261": 2.21, "O237–In261": 2.08}, "broken_bonds_angstrom": {"In5–O195": 3.11, "O117–Hf178": 3.18, "Hf179–O193": 3.77}}]}}, {"charge": "0", "formation_energy_eV": {"HSE06": 7.58, "HISS": 7.94, "r²SCAN": 7.28}, "in_HSE06": {"net_spin_moment_mu_B": 1, "atoms": [{"atom": "In261", "bonds_angstrom": {"O237": 2.07, "O113": 2.089, "O91": 2.151, "O128": 2.157, "O212": 2.217}, "iao_charge": 1.16}, {"atom": "O88", "bonds_angstrom": {"Hf178": 2.103, "Hf164": 2.215, "Hf163": 2.23}, "bond_angles_degrees": [93.4, 125.4, 141.0], "iao_charge": -0.54, "iao_charge_in_the_clean_stack": -0.76}, {"atom": "O193", "bonds_angstrom": {"Zn57": 2.01, "Hf179": 2.171, "Hf178": 2.211}, "bond_angles_degrees": [95.6, 116.6, 146.7], "iao_charge": -0.82, "iao_charge_in_the_clean_stack": -0.89}], "new_bonds_angstrom": {"O91–In261": 2.15, "O113–In261": 2.09, "O128–In261": 2.16, "O212–In261": 2.22, "O237–In261": 2.07}, "largest_move_of_a_host_atom_angstrom": {"within 5 Å": 0.52, "beyond": 0.18}, "hirshfeld_spins": {"O88": 0.59, "O193": 0.32}, "hyperfine_couplings_MHz": [{"atom": "O88", "isotope": "O-17", "isotropic": -59.5, "principal_values": [-263.7, 42.3, 43.0]}, {"atom": "O193", "isotope": "O-17", "isotropic": -65.3, "principal_values": [-178.3, -9.1, -8.5]}, {"atom": "In261", "isotope": "In-115", "isotropic": -23.5, "principal_values": [-24.1, -23.7, -22.6]}, {"atom": "O202", "isotope": "O-17", "isotropic": -5.0, "principal_values": [-11.3, -2.0, -1.8]}], "included_correction_for_periodic_images_eV": -0.01, "near_atoms_angstrom": {"In261": [0.0, 0.0, 0.0], "O237": [-0.36, 2.01, -0.33], "O113": [-1.9, -0.83, 0.28], "O91": [1.3, -1.68, -0.36], "O128": [1.38, 0.42, 1.6], "O212": [-0.12, -0.37, -2.18], "O193": [-1.25, 0.42, 2.43], "O195": [2.58, 1.04, -1.12], "In2": [2.03, -0.79, -2.18], "Zn57": [-2.76, 1.08, 1.28], "Hf178": [-1.69, -1.73, 2.14], "In15": [1.24, 2.73, -1.46], "O242": [-0.56, -3.13, 1.32], "Zn51": [-2.94, -1.34, -1.32], "Hf143": [3.07, 1.42, 1.07], "Hf179": [0.62, 0.9, 3.43], "O97": [0.16, -1.47, 3.32], "O88": [-2.34, -0.8, 3.91], "Hf163": [-0.86, -1.89, 5.18], "Hf164": [-4.04, 0.61, 4.07]}}, "change of HSE06's formation energy in a cell of twice the area, eV": 0.01}, {"charge": "−1", "formation_energy_eV": {"HSE06": 8.33, "HISS": 9.07, "r²SCAN": 7.28}, "in_HSE06": {"net_spin_moment_mu_B": 0, "atoms": [{"atom": "In261", "bonds_angstrom": {"O237": 2.077, "O113": 2.11, "O91": 2.166, "O128": 2.219, "O193": 2.295, "O212": 2.296}, "iao_charge": 1.16}], "new_bonds_angstrom": {"O91–In261": 2.17, "O113–In261": 2.11, "O128–In261": 2.22, "O193–In261": 2.29, "O212–In261": 2.3, "O237–In261": 2.08}, "largest_move_of_a_host_atom_angstrom": {"within 5 Å": 0.15, "beyond": 0.07}, "included_correction_for_periodic_images_eV": 0.07, "near_atoms_angstrom": {"In261": [-0.04, 0.02, 0.09], "O237": [-0.33, 2.03, -0.36], "O91": [1.28, -1.64, -0.35], "O113": [-1.94, -0.89, 0.21], "O212": [-0.13, -0.35, -2.17], "O128": [1.53, 0.35, 1.63], "O193": [-1.04, 0.43, 2.12], "In2": [2.0, -0.76, -2.16], "O195": [2.63, 1.06, -1.14], "Zn57": [-2.7, 1.12, 1.25], "Hf178": [-1.74, -1.65, 2.15], "In15": [1.26, 2.74, -1.47], "O242": [-0.57, -3.09, 1.37], "Zn51": [-2.96, -1.34, -1.36], "Hf179": [0.6, 0.86, 3.37], "Hf143": [3.12, 1.43, 1.07], "O97": [0.11, -1.46, 3.35]}}, "change of HSE06's formation energy in a cell of twice the area, eV": -0.05, "higher_forms_without_the_electronic_search": {"r²SCAN": [{"eV_higher": 0.79, "net_spin_moment_mu_B": 0, "new_bonds_angstrom": {"In5–O218": 2.13, "In9–O218": 2.16, "Ga12–O113": 2.08, "In15–O212": 2.21, "In23–O113": 2.14, "In29–O209": 2.26, "Zn55–O250": 2.2, "O91–In261": 2.19, "O113–In261": 2.16, "O128–In261": 2.31, "O193–In261": 2.07, "O212–In261": 2.32, "O237–In261": 2.14}, "broken_bonds_angstrom": {"In9–O250": 3.06, "Ga19–O76": 2.44, "Ga20–O218": 2.72, "In23–O212": 3.44, "In34–O209": 2.87, "O113–Hf178": 3.95, "O117–Hf178": 3.14, "Hf179–O193": 3.62}}]}}], "to_add_to_HSE06's_formation_energies_eV": {"with Hf from amorphous HfO₂ that is in equilibrium with the element O": -10.39}, "agreement_of_the_functionals": {"formation_energies_of_one_sign": "3 of 3"}, "run_times": ["r²SCAN relaxation in our DFT code, 11 runs (260 atoms): 135 to 1,321 s each on 16 vCPUs (AMD EPYC, Intel Xeon, Intel Xeon 6975P-C).", "search of the defect's forms with the learned potential PET-MAD, 2 runs (260 atoms): 139 to 196 s each on 16 vCPUs (Intel Xeon).", "r²SCAN single point with a search for lower states in our DFT code, 4 runs (260 atoms): 209 to 375 s each on 32 vCPUs (AMD EPYC, Intel Xeon).", "r²SCAN rough single points on the proposed forms in our DFT code, 3 runs (260 atoms): 76 to 377 s each on 16 vCPUs (Intel Xeon, Intel Xeon 6975P-C).", "relaxations with a learned potential, and not DFT, 6 runs (260 atoms): 7 to 17 s each on one shared H100.", "HSE06 relaxation in our DFT code (260 atoms): 35 s on one H200.", "HSE06 single point with a search for lower states in our DFT code (260 atoms): 1,199 s on 32 vCPUs (AMD EPYC).", "HSE06 relaxation in our DFT code, 3 runs (260 atoms): 513 to 1,263 s each on 32 vCPUs (AMD EPYC, Intel Xeon).", "HSE06 relaxation in our DFT code, 5 runs (260 to 520 atoms): 41 to 136 s each on one H100.", "HSE06 single point with a search for lower states in our DFT code, 4 runs (260 atoms): 63 to 84 s each on one H100.", "HISS single point with a search for lower states in our DFT code, 3 runs (260 atoms): 80 to 102 s each on one H100.", "HISS single point with a search for lower states in our DFT code (260 atoms): 1,479 s on 32 vCPUs (AMD EPYC).", "TASK single point with a search for lower states in our DFT code, 3 runs (260 atoms): 19 s each on one H100.", "TASK single point with a search for lower states in our DFT code (260 atoms): 177 s on 32 vCPUs (AMD EPYC).", "r²SCAN relaxation in our DFT code (260 atoms): 16 s on one H100."]}